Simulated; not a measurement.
{"series": "Wet etching by Br₂, as an oxidant, with 3 further water molecules: Si(SiH₃)–SiH₃, with H or OH on the centre", "what_changes": "the number of OH groups on the centre", "about": "These values are gathered from the members' own records, and the series may have further members that aren't given here. A pair of members is compared in the methods that have both. The methods disagree on it if two put it in opposite orders, each by more than any stated margin, and it's otherwise too close to tell if one is within that margin. Signs are counted likewise. A percentage is null where the mean size is within the margin. Agreement between methods doesn't show that they're right.", "quantities": [{"quantity": "the free-energy barrier at 25 °C, in kJ/mol, as the largest rise from the separate reactants, their complex or an intermediate", "methods_and_checks": ["Each cluster is a free molecule, whose name gives the bond that breaks after a dash, or as atoms 1 and 2 of its SMILES, and one step's rate isn't a film's etch rate. The functionals' values are def2-TZVPD single points by PySCF 2.15.1, in SMD water unless another continuum is named, on B3LYP-D4's structures, which a learned potential proposed, and with B3LYP-D4's vibrations. Any CCSD(T) is Psi4 1.11's DLPNO, with MP2's correction to the basis limit and ωB97M-V's solvation. The separate reactants are the cluster alone, and the etchant with its waters, each at 1 mol/L but for water, which is pure. Every method's barrier is along the path whose top is the lowest found by ωB97M-V, though it may start from a minimum beside that path, and every method's highest free energy is on that same path, which needn't be the lowest by the other methods. These calculations missed their check against measurements. ωB97M-V's barriers are 13 kJ/mol (17%) off on average for molecules in water, and order 49 of 53 clearly different pairs rightly, but its differences are about as far off as the measured ones are large. Against films' etch rates it's 27 kJ/mol (30%) off for Si, Ge and their compounds, and 44 (54%) too low for metals' oxides. It orders only 24 of 35 clear pairs of films rightly, and wrongly makes nitride faster than silica in dilute HF, and Ge slower than Si in H₂O₂.", "The products' complex is the lowest oxidised form that was found, which may lie further steps beyond the last saddle."], "members": [{"member": "SiH₂(SiH₃)–SiH₃", "note": "Oxidation in one step. Its record lists a doubt.", "ωB97M-V": 88.9, "PBE0-D3(BJ)": 61.6, "r²SCAN-D4": 51.8, "LC-ωPBE-D3(BJ)": 98.6, "ωB97M-V in C-PCM": 87.9}, {"member": "Si(SiH₃)(OH)₂–SiH₃", "note": "Oxidation in one step.", "ωB97M-V": 70.3, "PBE0-D3(BJ)": 44.6, "r²SCAN-D4": 32.7, "LC-ωPBE-D3(BJ)": 79.1, "ωB97M-V in C-PCM": 69.9}], "agreement": {"margin": 4.0, "all methods": {"on_each_member's_sign": {"agree": 2, "disagree": 0}, "on_each_pair's_order": {"agree": 1, "disagree": 0}}, "PBE0-D3(BJ) against ωB97M-V": {"on_each_member's_sign": {"agree": 2, "disagree": 0}, "on_each_pair's_order": {"agree": 1, "disagree": 0}, "mean_difference": -26.5, "mean_absolute_difference_as_percent_of_the_mean_size": 33.3, "mean_absolute_difference_in_changes_between_members_as_percent_of_their_mean_size": 8.6}, "r²SCAN-D4 against ωB97M-V": {"on_each_member's_sign": {"agree": 2, "disagree": 0}, "on_each_pair's_order": {"agree": 1, "disagree": 0}, "mean_difference": -37.4, "mean_absolute_difference_as_percent_of_the_mean_size": 46.9, "mean_absolute_difference_in_changes_between_members_as_percent_of_their_mean_size": 2.7}, "LC-ωPBE-D3(BJ) against ωB97M-V": {"on_each_member's_sign": {"agree": 2, "disagree": 0}, "on_each_pair's_order": {"agree": 1, "disagree": 0}, "mean_difference": 9.25, "mean_absolute_difference_as_percent_of_the_mean_size": 11.6, "mean_absolute_difference_in_changes_between_members_as_percent_of_their_mean_size": 4.8}, "ωB97M-V in C-PCM against ωB97M-V": {"on_each_member's_sign": {"agree": 2, "disagree": 0}, "on_each_pair's_order": {"agree": 1, "disagree": 0}, "mean_difference": -0.7, "mean_absolute_difference_as_percent_of_the_mean_size": 0.9, "mean_absolute_difference_in_changes_between_members_as_percent_of_their_mean_size": 3.2}}}, {"quantity": "the path's highest free energy above the separate reactants at 25 °C, in kJ/mol", "methods_and_checks": ["Each cluster is a free molecule, whose name gives the bond that breaks after a dash, or as atoms 1 and 2 of its SMILES, and one step's rate isn't a film's etch rate. The functionals' values are def2-TZVPD single points by PySCF 2.15.1, in SMD water unless another continuum is named, on B3LYP-D4's structures, which a learned potential proposed, and with B3LYP-D4's vibrations. Any CCSD(T) is Psi4 1.11's DLPNO, with MP2's correction to the basis limit and ωB97M-V's solvation. The separate reactants are the cluster alone, and the etchant with its waters, each at 1 mol/L but for water, which is pure. Every method's barrier is along the path whose top is the lowest found by ωB97M-V, though it may start from a minimum beside that path, and every method's highest free energy is on that same path, which needn't be the lowest by the other methods. These calculations missed their check against measurements. ωB97M-V's barriers are 13 kJ/mol (17%) off on average for molecules in water, and order 49 of 53 clearly different pairs rightly, but its differences are about as far off as the measured ones are large. Against films' etch rates it's 27 kJ/mol (30%) off for Si, Ge and their compounds, and 44 (54%) too low for metals' oxides. It orders only 24 of 35 clear pairs of films rightly, and wrongly makes nitride faster than silica in dilute HF, and Ge slower than Si in H₂O₂.", "The products' complex is the lowest oxidised form that was found, which may lie further steps beyond the last saddle."], "members": [{"member": "SiH₂(SiH₃)–SiH₃", "ωB97M-V": 88.9, "PBE0-D3(BJ)": 61.6, "r²SCAN-D4": 51.8, "LC-ωPBE-D3(BJ)": 98.6, "ωB97M-V in C-PCM": 87.9}, {"member": "Si(SiH₃)(OH)₂–SiH₃", "ωB97M-V": 70.3, "PBE0-D3(BJ)": 44.6, "r²SCAN-D4": 32.7, "LC-ωPBE-D3(BJ)": 79.1, "ωB97M-V in C-PCM": 69.9}], "agreement": {"margin": 4.0, "all methods": {"on_each_member's_sign": {"agree": 2, "disagree": 0}, "on_each_pair's_order": {"agree": 1, "disagree": 0}}, "PBE0-D3(BJ) against ωB97M-V": {"on_each_member's_sign": {"agree": 2, "disagree": 0}, "on_each_pair's_order": {"agree": 1, "disagree": 0}, "mean_difference": -26.5, "mean_absolute_difference_as_percent_of_the_mean_size": 33.3, "mean_absolute_difference_in_changes_between_members_as_percent_of_their_mean_size": 8.6}, "r²SCAN-D4 against ωB97M-V": {"on_each_member's_sign": {"agree": 2, "disagree": 0}, "on_each_pair's_order": {"agree": 1, "disagree": 0}, "mean_difference": -37.4, "mean_absolute_difference_as_percent_of_the_mean_size": 46.9, "mean_absolute_difference_in_changes_between_members_as_percent_of_their_mean_size": 2.7}, "LC-ωPBE-D3(BJ) against ωB97M-V": {"on_each_member's_sign": {"agree": 2, "disagree": 0}, "on_each_pair's_order": {"agree": 1, "disagree": 0}, "mean_difference": 9.25, "mean_absolute_difference_as_percent_of_the_mean_size": 11.6, "mean_absolute_difference_in_changes_between_members_as_percent_of_their_mean_size": 4.8}, "ωB97M-V in C-PCM against ωB97M-V": {"on_each_member's_sign": {"agree": 2, "disagree": 0}, "on_each_pair's_order": {"agree": 1, "disagree": 0}, "mean_difference": -0.7, "mean_absolute_difference_as_percent_of_the_mean_size": 0.9, "mean_absolute_difference_in_changes_between_members_as_percent_of_their_mean_size": 3.2}}}, {"quantity": "the free energy of the whole reaction with the neutral reagent, between separate molecules with no explicit water at 25 °C, in kJ/mol", "methods_and_checks": ["Each cluster is a free molecule, whose name gives the bond that breaks after a dash, or as atoms 1 and 2 of its SMILES, and one step's rate isn't a film's etch rate. The functionals' values are def2-TZVPD single points by PySCF 2.15.1, in SMD water unless another continuum is named, on B3LYP-D4's structures, which a learned potential proposed, and with B3LYP-D4's vibrations. Any CCSD(T) is Psi4 1.11's DLPNO, with MP2's correction to the basis limit and ωB97M-V's solvation. The separate reactants are the cluster alone, and the etchant with its waters, each at 1 mol/L but for water, which is pure.", "Against eight measured equilibria, ωB97M-V's net reactions are 28 kJ/mol (109%) too favourable for the four in which HF replaces a borate's OH, and 6 (47%) off on average for the rest."], "members": [{"member": "SiH₂(SiH₃)–SiH₃", "ωB97M-V": -273.4, "PBE0-D3(BJ)": -258.4, "r²SCAN-D4": -264.9, "LC-ωPBE-D3(BJ)": -270.2, "CCSD(T)": -267.9, "ωB97M-V in C-PCM": -270.7}, {"member": "Si(SiH₃)(OH)₂–SiH₃", "ωB97M-V": -309.0, "PBE0-D3(BJ)": -293.6, "r²SCAN-D4": -302.7, "LC-ωPBE-D3(BJ)": -305.2, "CCSD(T)": -303.2, "ωB97M-V in C-PCM": -307.1}], "agreement": {"margin": 4.0, "all methods": {"on_each_member's_sign": {"agree": 2, "disagree": 0}, "on_each_pair's_order": {"agree": 1, "disagree": 0}}, "PBE0-D3(BJ) against ωB97M-V": {"on_each_member's_sign": {"agree": 2, "disagree": 0}, "on_each_pair's_order": {"agree": 1, "disagree": 0}, "mean_difference": 15.2, "mean_absolute_difference_as_percent_of_the_mean_size": 5.2, "mean_absolute_difference_in_changes_between_members_as_percent_of_their_mean_size": 1.1}, "r²SCAN-D4 against ωB97M-V": {"on_each_member's_sign": {"agree": 2, "disagree": 0}, "on_each_pair's_order": {"agree": 1, "disagree": 0}, "mean_difference": 7.4, "mean_absolute_difference_as_percent_of_the_mean_size": 2.5, "mean_absolute_difference_in_changes_between_members_as_percent_of_their_mean_size": 6.2}, "LC-ωPBE-D3(BJ) against ωB97M-V": {"on_each_member's_sign": {"agree": 2, "disagree": 0}, "on_each_pair's_order": {"agree": 1, "disagree": 0}, "mean_difference": 3.5, "mean_absolute_difference_as_percent_of_the_mean_size": 1.2, "mean_absolute_difference_in_changes_between_members_as_percent_of_their_mean_size": 1.7}, "CCSD(T) against ωB97M-V": {"on_each_member's_sign": {"agree": 2, "disagree": 0}, "on_each_pair's_order": {"agree": 1, "disagree": 0}, "mean_difference": 5.65, "mean_absolute_difference_as_percent_of_the_mean_size": 1.9, "mean_absolute_difference_in_changes_between_members_as_percent_of_their_mean_size": 0.8}, "ωB97M-V in C-PCM against ωB97M-V": {"on_each_member's_sign": {"agree": 2, "disagree": 0}, "on_each_pair's_order": {"agree": 1, "disagree": 0}, "mean_difference": 2.3, "mean_absolute_difference_as_percent_of_the_mean_size": 0.8, "mean_absolute_difference_in_changes_between_members_as_percent_of_their_mean_size": 2.2}}}]}